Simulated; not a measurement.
{"formula": "HfAuAl", "space_group": "F-43m", "property": "phonon spectrum", "method": {"name": "harmonic phonons by finite displacements in r²SCAN", "program": "The DFT code for the forces and phonopy 4.13 for the interpolation, with our own scripts for the force constants and sums", "known_error": "In our tests of r²SCAN on insulators without moments, the highest optical frequency at Γ, without any longitudinal shift, was typically 1.3% from the measured one (91 crystals) and the entropy at 298 K 1.2% (62), with nine in ten within about 6 and 4%, but one soft polar mode was 30% too low."}, "notes": ["The force constants are from frozen waves at 8 distinct wavevectors, on a superlattice that is at least 17 Å across.", "The LO–TO splitting is from Born charges and ε∞ found by perturbation theory with r²SCAN.", "The optical frequencies at Γ are without the shift of the longitudinal modes.", "The sums over the modes are given whether or not the crystal survives to each temperature, and leave out anharmonicity and thermal expansion.", "An instability between the calculated wavevectors could be missed, as could a weak one to a uniform strain.", "The Debye temperature is that of a Debye spectrum with the same mean frequency, and can lie far from the usual one, which rests on the sound waves.", "The dispersion's lines are in the reciprocal axes of the conventional cell, and run from Γ up to the wave that doubles the primitive cell. A point with * is interpolated, which is least sure for the lowest branches, and can make a real mode imaginary. At ζ = 0 the longitudinal modes have their shift for that direction.", "The values leave out spin–orbit coupling.", "The remaining notes are on the crystal's structure and ground state.", "In an intermetallic compound, boride, carbide or silicide of a transition metal, the gap in r²SCAN can be too wide as well as too narrow."], "caution": "The crystal's structure or ground state is in some doubt; see the notes after the results.", "structure": {"cell": {"a": 6.25}, "sites": [["Hf", "4a", 0, 0, 0], ["Au", "4c", 0.25, 0.25, 0.25], ["Al", "4b", 0.5, 0.5, 0.5]], "relaxed_in": "r²SCAN", "starting_structure": "a calculated one from the Alexandria database"}, "values": {"has_imaginary_modes": false, "highest_frequency_cm-1": 299, "optical_frequencies_at_gamma_cm-1": [163, 163, 163, 259, 259, 259], "highest_longitudinal_frequency_at_gamma_cm-1": 263, "frequencies_at_zone_boundary_cm-1": {"L": [73, 73, 125, 158, 159, 159, 269, 269, 281], "X": [90, 90, 115, 134, 148, 148, 275, 275, 299]}, "dispersion_cm-1": {"(ζ, 0, 0)": {"ζ = 0": [0, 0, 0, 163, 163, 175, 259, 259, 263], "ζ = 1/4*": [34, 34, 55, 162, 162, 172, 261, 261, 266], "ζ = 1/2": [62, 62, 94, 158, 158, 159, 267, 267, 277], "ζ = 3/4*": [83, 83, 112, 142, 152, 152, 273, 273, 292], "ζ = 1": [90, 90, 115, 134, 148, 148, 275, 275, 299]}, "(ζ, ζ, 0)": {"ζ = 0": [0, 0, 0, 163, 163, 175, 259, 259, 263], "ζ = 1/4*": [39, 48, 78, 161, 162, 170, 262, 264, 268], "ζ = 1/2": [70, 82, 116, 146, 158, 162, 269, 272, 281], "ζ = 3/4*": [86, 93, 120, 131, 152, 154, 274, 276, 293], "ζ = 1": [90, 90, 115, 134, 148, 148, 275, 275, 299]}, "(ζ, ζ, ζ)": {"ζ = 0": [0, 0, 0, 163, 163, 175, 259, 259, 263], "ζ = 1/8*": [26, 26, 53, 163, 163, 173, 260, 260, 265], "ζ = 1/4": [50, 50, 94, 162, 162, 167, 264, 264, 271], "ζ = 3/8*": [67, 67, 118, 160, 160, 161, 267, 267, 278], "ζ = 1/2": [73, 73, 125, 158, 159, 159, 269, 269, 281]}}, "density_of_states": {"bin_width_cm-1": 20, "percent_of_modes": [0, 1, 2, 10, 11, 6, 8, 21, 8, 0, 0, 0, 0, 25, 8]}, "mean_frequency_cm-1": 172, "mean_frequency_by_element_cm-1": {"Hf": 131, "Au": 119, "Al": 266}, "debye_temperature_of_the_mean_frequency_K": 330, "widest_gap_cm-1": 84, "branch_groups": [{"branches": 6, "range_cm-1": [0, 175], "kinetic_energy_percent": {"Au": 49, "Hf": 48}}, {"branches": 3, "range_cm-1": [259, 299], "kinetic_energy_percent": {"Al": 94}}], "zero_point_energy_meV_per_atom": 32.0, "vibrational_free_energy_meV_per_atom": {"50 K": 31, "100 K": 28, "200 K": 9, "298 K": -21, "600 K": -155, "1000 K": -392}, "vibrational_entropy_J_per_K_mol_atoms": {"50 K": 3.5, "100 K": 11.4, "200 K": 24.4, "298 K": 33.4, "600 K": 50.3, "1000 K": 62.9}, "isochoric_heat_capacity_J_per_K_mol_atoms": {"50 K": 7.3, "100 K": 15.5, "200 K": 21.6, "298 K": 23.3, "600 K": 24.5, "1000 K": 24.8}, "isochoric_specific_heat_at_298_K_J_per_g_K": 0.174, "mean_on_site_force_constant_N_per_m": {"Hf": 203, "Au": 186, "Al": 115}, "rms_displacement_along_one_axis_at_298_K_Å": {"Hf": 0.065, "Au": 0.067, "Al": 0.076}, "rms_displacement_along_one_axis_at_0_K_Å": {"Hf": 0.029, "Au": 0.029, "Al": 0.05}}, "ground_state": {"method": "r²SCAN", "program": "dft", "energy_above_hull_meV_per_atom": 26, "magnetic_order": "none"}, "notes_on_the_results": {"notes": ["The zone's boundary is listed only where a wave doubles the cell. The softest mode there has 59% of its kinetic energy on Au and 39% on Hf, and moves the atoms mostly across the wavevector. Au moves furthest.", "The remaining notes are on the crystal's structure and ground state.", "The crystal lies 26 meV per atom above another structure of this formula, one from our own calculations in space group P-62m."]}, "run_times": {"this_property": ["r²SCAN single point, 3 runs (3 atoms, 1,024 k-points): 4 to 18 s each on 4 vCPUs (AMD EPYC), summing to 37 s.", "r²SCAN single point, 21 runs: from 13 s (6 atoms, 512 k-points) to 65 s (12 atoms, 256 k-points) on 16 vCPUs, summing to 10 min.", "r²SCAN DFPT permittivity and Born charges with their ground state (3 atoms, 7×7×7 k-mesh, 10×10×10 k-mesh for the density and further k-points of its own for the field's response): 14 s on 4 vCPUs (AMD EPYC).", "phonopy, phonon spectrum and thermal properties from given force constants (3 atoms): 2 s on 4 vCPUs (AMD EPYC).", "phonopy, phonon density of states from given force constants (3 atoms): 2 s on 4 vCPUs (AMD EPYC).", "phonopy, phonon dispersion from given force constants (3 atoms): 2 s on 4 vCPUs (AMD EPYC).", "Together these used 2.7 vCPU-hours."]}}